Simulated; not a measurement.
{"formula": "Na2ScInO4", "space_group": "P2/m", "property": "Bader charges", "method": {"name": "r²SCAN, with Bader's analysis of the density", "program": "our DFT code", "known_error": "In our tests on over 100 crystals, our DFT code's and VASP's mean charges of an element differed by 0.01 e in the median, and by about 0.3 e at most, in perchlorates, where our DFT code's match a calculation with all the electrons."}, "notes": ["A Bader charge is not an oxidation state: in a salt it's usually smaller, and in an alloy it also counts how the atoms share the space.", "Our own script averages the atoms' charges, and gives any maximum of the density on a bond between two like atoms of a non-metal or metalloid to those atoms.", "The remaining notes are on the crystal's structure and ground state.", "The gap in r²SCAN is typically 20 to 30% too narrow, by our tests."], "structure": {"cell": {"a": 5.537, "b": 3.196, "c": 5.748, "beta": 108.99}, "sites": [["Na", "1a", 0, 0, 0], ["Na", "1e", 0.5, 0.5, 0], ["Sc", "1f", 0, 0.5, 0.5], ["In", "1g", 0.5, 0, 0.5], ["O", "2m", 0.227, 0, 0.7083], ["O", "2n", 0.2565, 0.5, 0.2878]], "relaxed_in": "r²SCAN", "starting_structure": "a calculated one from the Alexandria database"}, "values": {"mean_charges_e": {"Na": 0.86, "Sc": 2.07, "In": 1.87, "O": -1.42}, "mean_basin_volumes_Å3": {"Na": 7.9, "Sc": 8.4, "In": 11.8, "O": 15.0}}, "ground_state": {"method": "r²SCAN", "program": "our DFT code", "energy_above_hull_meV_per_atom": 22, "magnetic_order": "none"}, "run_times": {"this_property": ["Our DFT code, r²SCAN single point with Bader charges (8 atoms, 384 k-points): 21 s on 4 vCPUs (Intel Xeon)."]}}